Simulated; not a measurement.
{"material": "amorphous Al₄₁Mg₂₇Hf₁₈Si₁₄ oxide", "nominal_atomic_percent": {"Al": 16.24, "Hf": 7.13, "Mg": 10.69, "O": 60.4, "Si": 5.54}, "how_its_cells_were_made": "The learned potential PET-MAD-S 1.6 cooled 6 melts of about 98 atoms (starting temperature 3200 to 3600 K) at 70 to 80 K/ps, with its pressure corrected to DFT's, to 45% of their starting temperature, and then to 300 K in a few ps. VASP, in r²SCAN+rVV10 without spin, then relaxed each glass's atoms and volume at 0 K. Springs kept the hot anions from pairing. So fast a quench leaves more disorder than a real glass has, and the composition may really crystallise or unmix.", "cell": "Number 1 of 6. One cell's values scatter about the glass's.", "atoms_in_the_cell": {"Al": 16, "Hf": 7, "Mg": 11, "O": 61, "Si": 6}, "structure": {"method": "A learned potential's quench, last relaxed in r²SCAN+rVV10 by our DFT code.", "cubic_cell_side_angstrom": 10.634, "positions_angstrom": {"Al": [[5.63, 3.79, 4.0], [7.5, 0.03, 3.44], [9.53, 9.98, 10.06], [0.15, 2.15, 8.79], [2.96, 1.94, 4.59], [10.52, 1.69, 5.78], [3.77, 0.34, 10.6], [2.07, 9.87, 5.64], [0.48, 3.17, 3.17], [5.8, 1.61, 8.18], [9.47, 9.43, 5.6], [4.32, 9.73, 7.92], [7.28, 3.61, 6.0], [6.82, 9.35, 9.05], [8.39, 1.06, 7.67], [3.35, 2.96, 1.96]], "Hf": [[6.27, 3.99, 9.94], [9.67, 5.96, 4.48], [8.02, 6.4, 7.48], [1.2, 6.08, 1.98], [9.15, 8.54, 2.33], [4.4, 5.84, 1.35], [7.6, 5.83, 1.98]], "Mg": [[0.31, 4.69, 7.62], [1.4, 10.49, 1.46], [0.02, 7.64, 7.32], [10.01, 6.93, 10.15], [6.92, 0.79, 0.62], [1.65, 9.14, 9.02], [3.0, 3.25, 9.75], [2.9, 1.41, 7.37], [5.65, 6.99, 9.55], [2.39, 6.71, 6.2], [8.52, 2.76, 3.06]], "O": [[10.05, 3.41, 9.69], [3.65, 5.52, 6.9], [6.41, 0.23, 4.69], [5.54, 4.14, 5.8], [3.64, 0.26, 4.84], [9.7, 6.08, 8.4], [7.81, 9.93, 10.37], [1.84, 4.78, 9.01], [3.13, 3.03, 6.05], [5.09, 9.31, 6.42], [3.05, 1.76, 0.72], [4.56, 9.03, 3.2], [1.96, 7.33, 8.17], [10.21, 2.83, 1.68], [5.29, 7.72, 1.12], [0.5, 9.11, 6.01], [8.88, 7.84, 6.2], [3.83, 6.24, 9.97], [4.32, 2.78, 3.48], [2.65, 4.64, 1.71], [4.61, 3.82, 0.52], [1.41, 6.9, 0.02], [7.04, 9.31, 2.36], [1.94, 9.6, 3.05], [4.64, 3.32, 8.26], [9.62, 0.81, 8.99], [10.44, 2.78, 7.16], [2.97, 7.07, 2.57], [8.61, 7.28, 0.89], [8.02, 4.02, 0.64], [1.83, 1.92, 8.88], [10.2, 9.85, 1.06], [1.52, 1.03, 5.61], [7.72, 1.25, 2.27], [2.79, 8.24, 5.02], [8.15, 7.09, 3.5], [4.38, 0.65, 8.95], [6.51, 2.03, 9.82], [9.29, 0.46, 6.28], [6.64, 5.23, 8.39], [5.13, 8.83, 9.15], [7.4, 2.5, 7.34], [4.96, 1.26, 6.64], [7.38, 7.76, 8.73], [0.48, 6.04, 6.06], [0.01, 7.35, 3.06], [8.77, 4.71, 3.13], [7.13, 3.01, 4.37], [6.97, 0.09, 7.99], [6.26, 5.73, 0.36], [0.65, 4.88, 3.55], [10.3, 5.31, 0.83], [2.64, 9.97, 7.42], [10.04, 2.45, 4.33], [10.34, 8.73, 9.11], [5.73, 5.18, 2.87], [1.99, 2.31, 3.13], [8.36, 5.03, 5.93], [5.16, 10.45, 0.98], [9.0, 9.84, 3.96], [2.44, 9.89, 10.57]], "Si": [[2.3, 6.28, 9.4], [9.67, 3.85, 0.53], [5.49, 9.11, 1.88], [3.04, 8.51, 3.42], [5.11, 0.03, 5.56], [4.2, 4.06, 6.79]]}}, "density": {"method": "The volume that VASP's r²SCAN+rVV10 gave after the learned potential's quench.", "known_error": "It was 4% from the measured density (root mean square) in 45 oxide glasses and dense films.", "g_per_cm3": 4.27}, "thermal_conductivity": {"method": "Calculated by the harmonic theory of Allen and Feldman, in r²SCAN+rVV10 without spin, by our plane-wave PAW DFT code. That relaxed the cell's atoms again at its volume, to 0.003 eV/Å, and found its force constants by perturbation theory, at 500 eV and Γ. They were interpolated to 4×4×4 wavevectors, with the long-ranged forces of the Born charges. A mode's diffusivity sums its couplings to the others by the heat flux, and we gave that sum's delta function a Gaussian's standard deviation of 1.4 meV, which is four spacings of the lower half of the modes. The modes have Bose–Einstein statistics, and the structure is frozen at every temperature. Anharmonicity, the long free paths of sound waves, any electrons' heat and a film's interfaces are left out.", "known_error": "It usually reads low, and it failed its check on films. For about 55 bulk oxide glasses at room temperature, it gave a median 0.8 of the measured value, and 0.65 to 1.1 for eight in ten. About a quarter of those were measured as diffusivities, which we multiplied by our own heat capacities. For 19 oxide and nitride films the median was 0.8 too, but that range was 0.5 to 1.6, and it predicted the changes between one laboratory's films no better than assuming none. In–Zn and In–Ga–Zn oxides read 0.45 to 0.75, and no oxide of Hf or Zr could be checked. Other temperatures are nearly unchecked, and the cold values can be much lower still, as Si₃N₄'s was at 100 K.", "at_300_k_w_per_m_k": 1.02, "along_x_y_and_z_at_300_k_w_per_m_k": [1.05, 0.931, 1.08], "by_temperature_w_per_m_k": {"100 K": 0.432, "150 K": 0.655, "200 K": 0.819, "250 K": 0.936, "300 K": 1.02, "400 K": 1.13, "500 K": 1.19, "600 K": 1.23}}, "dielectric_response": {"method": "Perturbation theory in r²SCAN+rVV10 by our DFT code, on a shifted 2×2×2 mesh, with the ions' part from the harmonic modes at Γ. One soft mode can dominate that part in a cell.", "known_error": "These weren't themselves checked against measurements. In 356 oxide cells both constants were a median 2% above those of a method in VASP, whose static constant erred by about 25% against measured oxides. That one was 1.6 to 1.8 times too high for five of nine films with much La or Zr, and only 0.4 to 0.6 of the four highest measured constants, those of Nb₂O₅, SrTa₂O₆, LaLuO₃ and a bismuth borate.", "electronic_dielectric_constant": 2.96, "static_dielectric_constant": 9.75, "mean_born_charges_e": {"Al": 2.74, "Hf": 4.45, "Mg": 2.04, "O": -1.92, "Si": 3.21}}, "run_times": ["r²SCAN+rVV10 relaxation, perturbation theory with a field and Allen–Feldman sums in our DFT code (101 atoms): 527 s on 16 vCPUs (AMD EPYC)."]}